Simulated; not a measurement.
{"formula": "Ti3Sn7O20", "space_group": "Cmmm", "property": "surface energy and band edges", "of": {"face": "(0 1 0)", "termination": "5 O, with Ti3Sn7O10 at 1.29 Å beneath it as cut"}, "method": {"name": "r²SCAN on a slab, with HSE06 for the band edges that are marked so", "program": "dft", "known_error": "In our tests on ten faces, ionisation energies were on average 0.4 eV off in HSE06 and 0.8 in r²SCAN, and up to 1.1 and 1.7 too low (MgO), and seven faces' affinities 0.3 and 0.4 eV off on average, and up to 0.9 and 1.2; the surface energy is untested."}, "notes": ["The band edges are the crystal's own, and leave out the face's states in the gap.", "The cut breaks 7.7 Sn–O (2.06 Å) and 1.9 Ti–O (1.98 Å) bonds per nm², for the two new faces together.", "The slab is bare and stoichiometric. A learned potential (PET-OMat) chose its cut and starting positions, from which r²SCAN relaxed it, with its middle held. A reconstruction may have been missed.", "The values leave out spin–orbit coupling.", "The remaining notes are on the crystal's structure and ground state.", "The gap in r²SCAN is typically 20 to 30% too narrow, by our tests."], "caution": "Some of these results are doubtful; see the notes after them.", "structure": {"cell": {"a": 6.657, "b": 6.662, "c": 15.678}, "sites": [["Ti", "2a", 0, 0, 0], ["Ti", "4l", 0, 0.5, 0.2995], ["Sn", "2c", 0.5, 0, 0.5], ["Sn", "4k", 0, 0, 0.1993], ["Sn", "4k", 0, 0, 0.3975], ["Sn", "4l", 0, 0.5, 0.0995], ["O", "4h", 0.1942, 0, 0.5], ["O", "4i", 0, 0.2972, 0], ["O", "8n", 0, 0.3088, 0.2032], ["O", "8n", 0, 0.3092, 0.3955], ["O", "8o", 0.1912, 0, 0.0959], ["O", "8o", 0.2029, 0, 0.2987]], "relaxed_in": "r²SCAN", "starting_structure": "a calculated one from the Materials Project", "slab": {"atoms": 180, "thickness_A": 20.0, "surface_cell": {"a": 6.66, "b": 15.68, "gamma": 90.0}}}, "values": {"surface_energy_J_per_m2": 1.1, "ionisation_energy_eV": 7.8, "electron_affinity_eV": 5.41, "ionisation_energy_hse06_eV": 8.66, "electron_affinity_hse06_eV": 4.95, "gap_at_face_eV": 1.7, "filled_surface_states_above_valence_top_eV": 0.42, "empty_surface_states_below_conduction_bottom_eV": 0.27, "tensile_surface_stress_averaged_over_directions_N_per_m": 0.8, "outer_atoms_move_out_from_slab_middle_A": {"O": 0.02}}, "ground_state": {"method": "r²SCAN", "program": "dft", "energy_above_hull_meV_per_atom": 30, "magnetic_order": "none"}, "notes_on_the_results": {"notes": ["The surface stress isn't converged with thickness: a thinner slab gives 1.5 N/m."]}, "run_times": {"this_property": ["The learned potential PET-OMat, first guess at the structure, which DFT may not use (30 atoms): 17 s on 4 vCPUs (AMD EPYC).", "The learned potential PET-OMat, screening and relaxations of candidate slabs, 3 runs (at most 128 atoms): from 89 s (1 face) to 11 min (13 faces) on 16 vCPUs (AMD EPYC), summing to 14 min.", "r²SCAN relaxation in a fixed cell, 5 runs (cell with vacuum): from 69 s (120 atoms, 6 k-points, 6 steps) to 2.3 min (180 atoms, 6 k-points, 7 steps) on 16 vCPUs (AMD EPYC), summing to 8.6 min.", "r²SCAN relaxation in a fixed cell (120 atoms, 6 k-points, cell with vacuum, 6 steps): 6 s on one H100 GPU.", "r²SCAN single point, 9 runs (cell with vacuum): from 19 s (120 atoms, 2 k-points) to 3.1 min (120 atoms, 8 k-points) on 16 vCPUs, summing to 12 min.", "r²SCAN single point, 3 runs (30 atoms): from 20 s (64 k-points) to 33 s (60 k-points) on 4 vCPUs, summing to 75 s.", "r²SCAN single point (90 atoms, 10 k-points, cell with vacuum): 4 s on one H100 GPU.", "r²SCAN single point with band energies, 3 runs (cell with vacuum): from 3.1 min (180 atoms, 8 k-points, bands at 14 k-points) to 4.0 min (150 atoms, 10 k-points, bands at 18 k-points) on 16 vCPUs (AMD EPYC), summing to 10 min.", "r²SCAN single point with band energies, 2 runs (30 atoms, bands at 1 k-point): 16 s (32 k-points) and 17 s (36 k-points) on 4 vCPUs (AMD EPYC).", "HSE06 single point with band energies (30 atoms, 36 k-points, bands at 2 k-points): 41 s on 16 vCPUs (AMD EPYC).", "HSE06 single point, 3 runs (cell with vacuum): from 2.1 min (120 atoms, 2 k-points) to 2.4 min (90 atoms, 3 k-points) on 16 vCPUs (AMD EPYC), summing to 6.7 min.", "Together these used 14 vCPU-hours and 10 s of an H100.", "These runs were for 3 cuts of its faces together."]}}